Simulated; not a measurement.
{"formula": "K2PbZnCl6", "space_group": "R-3", "property": "refractive index and optical absorption", "method": {"name": "r²SCAN+rVV10 by independent particles, moved to HSE06's gap, without excitons, local fields, phonons or spin–orbit coupling", "program": "dft", "known_error": "In our tests on 54 crystals with direct gaps over 1.2 eV, it missed the refractive index measured below the gap by 3% on average, while Abbe numbers were about a quarter too high, and absorption near the edge was often only half the measured."}, "notes": ["The onsets share the error of HSE06's gap. In our tests on ten halides of Tl or Pb, HSE06 without spin–orbit coupling missed the measured gap by 0.3 eV on average, either way.", "In our tests on five halides of Tl or Pb, HSE06's gap with the coupling was 0.4 to 1.0 eV narrower than the measured one.", "Coordinates of k are in the reciprocal axes of the conventional cell.", "The remaining notes are on the crystal's structure and ground state.", "Without spin–orbit coupling, the gap in r²SCAN+rVV10 of a halide of Tl or Pb is typically about 10% too narrow.", "With spin–orbit coupling a gap in r²SCAN+rVV10 is usually too narrow, so it needn't be nearer the real one than the gap without."], "caution": "Some of these results are doubtful; see the notes after them.", "values": {"refractive_index_at_long_wavelengths": 1.84, "electronic_permittivity": 3.39, "refractive_index_at_589_nm": 1.89, "refractive_index_at_589_nm_by_polarisation": {"across c": 1.91, "along c": 1.86}, "birefringence_at_long_wavelengths": 0.04, "birefringence_at_589_nm": 0.044, "abbe_number": 24, "onset_of_direct_absorption_at_1_per_μm_eV": 4.64, "onset_above_band_gap_eV": 0.55, "onset_of_direct_absorption_at_10_per_μm_eV": 4.67, "direct_absorption_at_589_nm_per_μm": 0, "efficiency_of_an_ideal_solar_cell_0.5_μm_thick_by_direct_absorption_percent": 0.0}, "structure": {"cell": {"a": 7.412, "c": 17.22}, "sites": [["K", "6c", 0, 0, 0.2654], ["Pb", "3a", 0, 0, 0], ["Zn", "3b", 0, 0, 0.5], ["Cl", "18f", 0.0336, 0.4318, 0.2475]], "relaxed_in": "r²SCAN+rVV10", "starting_structure": "a calculated one from the Alexandria database"}, "ground_state": {"method": "r²SCAN+rVV10", "program": "dft", "energy_above_hull_meV_per_atom": 62, "magnetic_order": "none"}, "notes_on_the_results": {"notes": ["Every transition is moved up by 0.61 eV, which makes the least direct gap 4.64 eV, as in HSE06. The band gap in HSE06 is 4.09 eV, and without phonons nothing is absorbed between the two.", "The transition across r²SCAN+rVV10's least direct gap, at the zone-boundary point k = (0.5, 0, 0.5), is allowed: its Kane energy 2|p|²/m is 2.15 eV, as a mean over polarisations (2.9 across c and 0.67 along c).", "Up to 12 eV, the mean ε₂, smoothed by 0.1 eV, has peaks of 2.6 at 4.9 eV, 4.9 at 5.9 eV and 5.6 at 10.1 eV.", "Spin–orbit coupling, which is left out, narrows the least direct gap by 0.34 eV, and may move the onsets by as much."]}, "run_times": {"this_property": ["HSE06 single point with band energies (10 atoms, 3×3×3 k-mesh, bands at 3 k-points): 11 s on 16 vCPUs (Intel Xeon).", "r²SCAN+rVV10 single point with independent-particle optics (10 atoms, 4×4×4 k-mesh, 93 bands, k·p interpolation between the k-points): 62 s on 4 vCPUs (Intel Xeon).", "r²SCAN+rVV10 single point with independent-particle optics (10 atoms, 4×4×4 k-mesh, 1 k-point for the optics, 25 empty bands): 37 s on 4 vCPUs (Intel Xeon).", "Together these used 9.5 vCPU-minutes."]}}